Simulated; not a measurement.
{"formula": "IrPdSb6", "space_group": "C2/m", "property": "plasma frequency and Fermi velocity", "method": {"name": "r²SCAN+rVV10", "program": "The DFT code and BoltzTraP2 26.3.1", "known_error": "In our tests on 28 metals, its plasma frequencies missed the measured ones by 13% in the median and were mostly too high, most of all in the magnets Fe and FeSn, at 1.7 and 2.6 times the measured."}, "notes": ["BoltzTraP2 interpolated the bands from 375 irreducible k-points. The sums over the Fermi surface are at 300 K, without spin–orbit coupling. The plasma frequency is Drude's, unscreened. All electrons are taken to have one mean free path λ, which isn't calculated. Correlations that make electrons heavier are left out."], "values": {"plasma_frequency_eV": 2.26, "rms_fermi_velocity_1e5_m_per_s": 3.38, "resistivity_times_mean_free_path_1e-16_ohm_m2": 35.6, "lowest_plasma_frequency_eV": 2.08, "highest_plasma_frequency_eV": 2.41, "resistivity_times_mean_free_path_along_best_axis_1e-16_ohm_m2": 32.5, "resistivity_times_mean_free_path_along_worst_axis_1e-16_ohm_m2": 42.5}, "structure": {"cell": {"a": 13.189, "b": 9.356, "c": 9.382, "beta": 134.57}, "sites": [["Ir", "4e", 0.25, 0.25, 0], ["Pd", "4f", 0.25, 0.25, 0.5], ["Sb", "4i", 0.1531, 0, 0.3086], ["Sb", "4i", 0.1622, 0, 0.0111], ["Sb", "8j", 0.002, 0.3463, 0.8441], ["Sb", "8j", 0.1534, 0.1583, 0.6571]], "relaxed_in": "r²SCAN+rVV10", "starting_structure": "a calculated one from the Alexandria database"}, "ground_state": {"method": "r²SCAN+rVV10", "program": "dft", "energy_above_hull_meV_per_atom": 42, "magnetic_order": "none"}, "notes_on_the_results": {"notes": ["The plasma frequency is 2.41 eV at 9° from the normal to the ab plane, 2.27 along b and 2.08 at 9° from a, with a root mean square of 2.26. On their own k-mesh, these sums have 0.44 states per eV and atom at the Fermi level.", "The resistivity times λ is 32.5 × 10⁻¹⁶ Ω m² at 14° from the normal to the ab plane, 33.4 along b and 42.5 at 14° from a, with a harmonic mean of 35.6."]}, "run_times": {"this_property": ["r²SCAN+rVV10 single point with band energies, 5 runs (16 atoms, 105 k-points): from 12 s (bands at 57 k-points) to 79 s (bands at 375 k-points) on 16 vCPUs, summing to 4.0 min.", "BoltzTraP2, band interpolation and Boltzmann transport, 3 runs (16 atoms, 6 bands): from 2 s (57 irreducible k-points) to 4 s (375 irreducible k-points) on 4 vCPUs (Intel Xeon), summing to 8 s.", "Together these used 64 vCPU-minutes."]}}